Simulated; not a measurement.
{"formula": "CoTi4Te8", "space_group": "C2/m", "property": "Bader charges", "method": {"name": "r²SCAN+rVV10, with Bader's analysis of the density", "program": "our DFT code", "known_error": "In our tests on over 100 crystals, our DFT code's and VASP's mean charges of an element differed by 0.01 e in the median, and by about 0.3 e at most, in perchlorates, where our DFT code's match a calculation with all the electrons."}, "notes": ["A Bader charge is not an oxidation state: in a salt it's usually smaller, and in an alloy it also counts how the atoms share the space.", "Our own script averages the atoms' charges, and gives any maximum of the density on a bond between two like atoms of a non-metal or metalloid to those atoms.", "Electrons between the atoms, as in an electride, count as an atom's unless the density has a maximum there.", "The values leave out spin–orbit coupling.", "The remaining notes are on the crystal's structure and ground state.", "r²SCAN+rVV10 can give a metal moments that are too large, or that the real one lacks, and can choose the wrong order.", "r²SCAN puts the magnetic metals Cr, Fe and Co too low in energy beside many of their compounds, so this crystal's energy above the hull may be too high."], "values": {"mean_charges_e": {"Co": 0.39, "Ti": 1.46, "Te": -0.78}, "mean_basin_volumes_Å3": {"Co": 12.9, "Ti": 11.0, "Te": 33.1}}, "structure": {"cell": {"a": 12.72, "b": 7.652, "c": 9.163, "beta": 133.76}, "sites": [["Co", "2a", 0, 0, 0], ["Ti", "4h", 0, 0.2633, 0.5], ["Ti", "4i", 0.2515, 0, 0.0085], ["Te", "4i", 0.0447, 0, 0.3352], ["Te", "4i", 0.4495, 0, 0.6689], ["Te", "8j", 0.2023, 0.2531, 0.169]], "relaxed_in": "r²SCAN+rVV10", "starting_structure": "a guess, made by putting other elements into another crystal's structure, and relaxing or resizing it with learned potentials"}, "ground_state": {"method": "r²SCAN+rVV10", "program": "our DFT code", "energy_above_hull_meV_per_atom": 28, "magnetic_order": "ferromagnetic"}, "run_times": {"this_property": ["Our DFT code, r²SCAN+rVV10 single point with Bader charges (13 atoms, 336 k-points, spin-polarised): 94 s on 16 vCPUs (AMD EPYC)."]}}